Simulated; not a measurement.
{"series": "H2O* → OH* + H* on tetragonal MoSi₂(112)", "what_changes": "the layer that covers the face", "about": "These values are gathered from the members' own records, and the series may have further members that aren't given here. A pair of members is compared in the methods that have both. The methods disagree on it if two put it in opposite orders, each by more than any stated margin, and it's otherwise too close to tell if one is within that margin. Signs are counted likewise. A percentage is null where the mean size is within the margin. Agreement between methods doesn't show that they're right.", "quantities": [{"quantity": "the top above the free molecule, in eV", "methods_and_checks": ["Plane-wave PAW DFT. rev-vdW-DF2 made the structures and vibrations, from starts that learned potentials proposed, and r²SCAN+rVV10, optB88-vdW and RPBE are single points on those structures. optB88-vdW is close kin to rev-vdW-DF2, so their agreement shows little. RPBE has no dispersion, so it binds large fragments too weakly, to the slab and to each other. A star marks what is adsorbed. Energies are electronic, with no zero-point energy unless they say so. PET-MAD ran with D3 dispersion. A covered cell keeps its whole layer, and no barrier to getting through that is counted. Against 15 barriers of small molecules on Ru, Rh, Ir and NiAl, derived from measurements (three are those of functionals that match molecular beams, one of them RPBE), the mean absolute error was 0.41 eV (46% of the mean size) in rev-vdW-DF2, 0.50 (55%) in r²SCAN+rVV10, 0.35 (39%) in optB88-vdW and 0.16 (18%) in RPBE. On average rev-vdW-DF2 put the 7 from the gas 0.56 eV (77%) too low, the 5 splittings on the surface 0.29 eV (31%) too low and the 3 recombinations 0.28 eV (22%) too high. In rev-vdW-DF2, 29 differences between them of over 0.2 eV (0.87 on average) were 58% off, and 86% had the right sign. So rev-vdW-DF2 missed our pass mark (0.2 eV and 25%, with differences under 50% off and 85% right in sign). RPBE met it. Trends between faces are barely tested. No measured case had a halogen, a precursor or a large ligand, or was on Mo or a silicide. That check is of clean faces. Among spectators only two values were checked, water's binding among O on Ru and CO's barrier to burning among O on Rh (with 0.44 of a layer, against the measured 0.5), and the mean absolute error was 0.18 eV (20% of the mean size) in rev-vdW-DF2, 0.33 (37%) in r²SCAN+rVV10, 0.18 (21%) in optB88-vdW and 0.27 (30%) in RPBE. These are too few for a pass."], "members": [{"member": "none", "rev-vdW-DF2": -0.04, "r²SCAN+rVV10": -0.13, "optB88-vdW": -0.02, "RPBE": 0.36}, {"member": "O*, 9 in the cell, or 7.3 a nm²", "note": "Its own record lists doubts. ", "r²SCAN+rVV10": 0.17, "optB88-vdW": 0.0, "RPBE": 0.54}, {"member": "O*, 15 in the cell, or 12.1 a nm²", "note": "Its own record lists doubts. ", "rev-vdW-DF2": -0.56, "r²SCAN+rVV10": -0.79, "optB88-vdW": -0.58, "RPBE": 0.04}, {"member": "O*, 18 in the cell, or 14.5 a nm²", "note": "Its own record lists doubts. ", "rev-vdW-DF2": 0.26, "r²SCAN+rVV10": -0.01, "optB88-vdW": 0.18, "RPBE": 0.73}]}]}